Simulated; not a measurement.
{"formula": "Ba4FeRuO8", "space_group": "Cmmm", "property": "effective masses", "method": {"name": "r²SCAN+U without spin–orbit coupling or phonons, as the bare bands' conductivity masses, averaged over each edge's carriers at 300 K", "program": "The DFT code and BoltzTraP2 26.3.1"}, "notes": ["A carrier's mass is the harmonic mean over directions.", "The distance to the next band is the least at one k-point, among the states within 0.1 eV of the edge.", "The moments are held in their order, which a real crystal may have lost at 300 K. Another order, even of nearly the same energy, can halve or double a heavy mass.", "Values are capped at 50 mₑ. A heavier mass is only rough, and the interpolation's noise can make it far too light.", "These masses can depend strongly on the U, and with the same U two codes differed by a quarter in one of our tests. Real carriers in such a crystal may hop as small polarons, which are left out.", "The remaining notes are on the crystal's structure and ground state.", "r²SCAN+U can choose the wrong magnetic order, or give one to a crystal that really has none."], "caution": "Some of these results are doubtful; see the notes after them.", "structure": {"cell": {"a": 5.717, "b": 13.232, "c": 5.722}, "sites": [["Ba", "4i", 0, 0.3552, 0], ["Ba", "4j", 0, 0.1434, 0.5], ["Fe", "2a", 0, 0, 0], ["Ru", "2c", 0.5, 0, 0.5], ["O", "4i", 0, 0.1508, 0], ["O", "4j", 0, 0.3494, 0.5], ["O", "8o", 0.2566, 0, 0.258]], "relaxed_in": "r²SCAN+U (U = 2.5 eV on Fe)", "starting_structure": "a guess, made by putting other elements into another crystal's structure, and relaxing or resizing it with learned potentials"}, "values": {"electron_mass_mₑ": 3.2, "electron_masses_by_direction_mₑ": {"along c": 1.1, "along b": "over 50", "along a": "over 50"}, "electron_density_of_states_mass_mₑ": 7.4, "effective_density_of_conduction_states_at_300_K_per_cm3": 5e+20, "distance_to_the_next_conduction_band_of_its_spin_eV": 0.18, "hole_mass_mₑ": 5.8, "hole_masses_by_direction_mₑ": {"along c": 3.0, "along a": 8.2, "along b": 16}, "hole_density_of_states_mass_mₑ": 6.5, "effective_density_of_valence_states_at_300_K_per_cm3": 4.2e+20, "distance_to_the_next_valence_band_of_its_spin_eV": 0.0}, "ground_state": {"method": "r²SCAN+U", "program": "dft", "energy_above_hull_meV_per_atom": 0, "magnetic_order": "antiferromagnetic"}, "notes_on_the_results": {"notes": ["Electrons: 1.07 mₑ along c, 330 along b and 390 along a, with a harmonic mean of 3.20. Their density-of-states mass, with all bands and valleys, is 7.40 mₑ. At the edge's own wavevector, the next band of its spin lies 0.28 eV higher. Among the states within 0.1 eV of the edge, that vertical distance falls to about 0.18 eV.", "The gap of these bands, 1.28 eV, is well under HSE06's, 2.18, but HSE06 can overstate the gaps of such compounds, so either may be the nearer.", "The magnetic cell is twice as large as the crystal's primitive cell. That folds the bands, so the next band can be the same one, brought from another wavevector.", "The remaining notes are on the crystal's structure and ground state.", "In its magnetic order, a distortion shifts atoms by up to 0.03 Å, which is averaged out in the structure that is given.", "The crystal has moments on Ru, which has no U, and in our tests on such compounds the gap in r²SCAN+U was typically a third of HSE06's.", "The ground state leaves out spin–orbit coupling, which is strong on Ru, and can change or remove the moments, and with them the order and any gap."], "on_the_method": {"known_error": "We have no test on magnets or on bands as narrow as its electrons' and holes', whose masses depend strongly on the functional and the U, and whose real carriers often hop as small polarons."}}, "run_times": {"this_property": ["r²SCAN+U single point with band energies, 5 runs (28 atoms, 120 k-points, spin-polarised): from 92 s (bands at 39 k-points) to 3.8 min (bands at 320 k-points) on 16 vCPUs (AMD EPYC), summing to 15 min.", "BoltzTraP2, band interpolation and Boltzmann transport (28 atoms, 18 bands, 517 irreducible k-points): 7 s on 4 vCPUs (Intel Xeon).", "Together these used 4.1 vCPU-hours."]}}